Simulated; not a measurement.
{"formula": "ZnCoGeO4", "space_group": "P4_122", "property": "orbital make-up of the electronic states", "method": {"name": "r²SCAN+U (U = 2.3 eV on Co), with Löwdin's projections of the states", "program": "our DFT code", "known_error": "In our tests on eleven compounds of Cr to Ni, VASP's U, which acts on other orbitals than our DFT code's, gave the d states 1 to 9 points more of the valence edge, in one made the lowest empty state another band's, and moved the d states' centre up by up to 0.4 eV and the anion's p down by up to 0.6 in the five where those were compared, while another choice of orbitals often changes a share by 10 to 60% of itself."}, "notes": ["Our DFT code projects the states on free atoms' orbitals, made orthogonal by Löwdin's method, and our own script averages over energy, so counts and shares are approximate.", "A shell's centre is the mean energy of the middle 80% of its filled states, over all its element's atoms, and its marks are the means around their 10% and 90% points. Its count includes its share of the bonds, so a formally empty shell has one too.", "What a shell has below the lowest energy that is counted, as in the 2s bands of N, O and F, is left out, so its count can be short.", "In our tests against measurement (in arXiv:1505.05245 and arXiv:2007.11150), r²SCAN put the d states of Zn and Cd 1.6 to 3.2 eV too high.", "Energies are from the valence-band top, and states are counted down to −12 eV, or −17 for Zn 3d and Ge 4s. A shell may have gaps between its marks, so its centre is a mean and needn't be a level. Weight in a distant band can pull a mark far out, and the centre too.", "The U lowers the filled states of the shell that it acts on and raises the empty ones, so these figures depend on its size.", "The shares of the highest filled and the lowest empty state are means over any states that are degenerate with them. Those within 0.3 eV can differ, since a flatter band nearby can outweigh that state.", "The remaining notes are on the crystal's structure and ground state.", "In our tests on oxides, the gap in r²SCAN with a U missed measured ones by 0.5 eV on average, and was about as often too wide as too narrow.", "r²SCAN+U can choose the wrong magnetic order, or give one to a crystal that really has none."], "caution": "Some of these results are doubtful; see the notes after them.", "structure": {"cell": {"a": 5.949, "c": 8.215}, "sites": [["Zn", "4c", 0.2511, 0.2511, 0.375], ["Co", "4a", 0, 0.2462, 0], ["Ge", "4b", 0.5, 0.2477, 0], ["O", "8d", 0.0321, 0.2724, 0.7473], ["O", "8d", 0.2709, 0.4794, 0.982]], "relaxed_in": "r²SCAN+U (U = 2.3 eV on Co)", "starting_structure": "a calculated one from the Open Quantum Materials Database"}, "values": {"filled_shells": {"Zn 3d": {"electrons_per_atom": 9.9, "centre_eV": -5.04, "lower_mark_eV": -6.1, "upper_mark_eV": -3.0}, "Co 3d": {"electrons_per_atom": 7.2, "centre_eV": -2.33, "lower_mark_eV": -5.2, "upper_mark_eV": -0.2}, "Ge 4s": {"electrons_per_atom": 0.6, "centre_eV": -8.42, "lower_mark_eV": -9.2, "upper_mark_eV": -5.1}, "Ge 4p": {"electrons_per_atom": 0.9, "centre_eV": -5.6, "lower_mark_eV": -7.0, "upper_mark_eV": -3.1}, "O 2p": {"electrons_per_atom": 5.2, "centre_eV": -3.71, "lower_mark_eV": -6.9, "upper_mark_eV": -1.2}}, "shares_within_0.3_eV_of_the_valence_band_top_percent": {"Co 3d": 51, "O 2p": 45, "Zn 3d": 1, "Ge 4p": 1, "the rest": 2}, "shares_within_0.3_eV_of_the_conduction_band_bottom_percent": {"Ge 4s": 15, "O 2p": 7, "Co 3d": 1, "the rest": 76}, "shares_of_the_highest_filled_state_percent": {"Co 3d": 53, "O 2p": 43, "Zn 3d": 2, "the rest": 2}, "shares_of_the_lowest_empty_state_percent": {"Ge 4s": 16, "O 2p": 3, "Co 3d": 1, "the rest": 80}}, "ground_state": {"method": "r²SCAN+U", "program": "our DFT code", "energy_above_hull_meV_per_atom": 0, "magnetic_order": "antiferromagnetic"}, "notes_on_the_results": {"notes": ["The rest of the states lies in shells that aren't named, such as most elements' outer s, or in no orbital, as between the atoms. At the conduction-band bottom it is so large that the named shells are a poor description. Most metals' empty p shells aren't projected on, so their neighbours' counts and shares take in part of that weight.", "The remaining notes are on the crystal's structure and ground state.", "The electrons with a U may settle in several states, and this is the lowest that a search found in this cell."]}, "run_times": {"this_property": ["Our DFT code, r²SCAN+U single point with density of states (56 atoms, 3×3×3 k-mesh, 7×7×7 k-mesh for the density of states, spin-polarised): 5.3 min on 16 vCPUs (AMD EPYC)."]}}